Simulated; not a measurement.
{"formula": "La3Co2O9", "space_group": "Cc", "property": "band gap", "method": {"name": "HSE06, without phonons or spin–orbit coupling", "program": "dft", "known_error": "In our tests on 44 magnetic insulators of 3d metals, HSE06 missed the measured gap, mostly an edge of absorption, by 0.7 eV on average, and was usually too wide."}, "notes": ["Whether the gap is direct is judged in the zone of the magnetic cell, which is twice as large as the crystal's primitive cell and folds its bands.", "The remaining notes are on the crystal's structure and ground state.", "r²SCAN+U can choose the wrong magnetic order, or give one to a crystal that really has none.", "With a U, an order of the d orbitals can distort a crystal far more than it really does."], "structure": {"cell": {"a": 10.362, "b": 9.241, "c": 6.837, "beta": 98.22}, "sites": [["La", "4a", 0, 0.076, 0], ["La", "4a", 0.1566, 0.4135, 0.8117], ["La", "4a", 0.3346, 0.0865, 0.6613], ["Co", "4a", 0.2332, 0.2516, 0.2544], ["Co", "4a", 0.4219, 0.2517, 0.0612], ["O", "4a", 0.0727, 0.164, 0.6724], ["O", "4a", 0.0833, 0.3304, 0.1374], ["O", "4a", 0.1695, 0.0786, 0.3167], ["O", "4a", 0.2481, 0.3336, 0.4814], ["O", "4a", 0.2512, 0.1711, 0.0005], ["O", "4a", 0.3246, 0.4099, 0.1531], ["O", "4a", 0.3993, 0.3367, 0.8201], ["O", "4a", 0.4049, 0.1716, 0.3165], ["O", "4a", 0.488, 0.0776, 0.9944]], "relaxed_in": "r²SCAN+U (U = 2.3 eV on Co)", "starting_structure": "a calculated one from the Alexandria database"}, "values": {"band_gap_eV": 1.9, "gap_type": "indirect, but nearly direct", "least_direct_gap_eV": 1.91, "sizes_of_the_largest_moments_within_atomic_spheres_μB": {"Co": 1.49, "O": 0.23}}, "ground_state": {"method": "r²SCAN+U", "program": "dft", "energy_above_hull_meV_per_atom": 96, "band_gap_eV": 0.81, "magnetic_order": "antiferromagnetic"}, "notes_on_the_results": {"notes": ["The remaining notes are on the crystal's structure and ground state.", "The crystal's relaxation began in space group R-3c with 28 atoms in the primitive cell, and didn't keep that symmetry."]}, "run_times": {"this_property": ["HSE06 single point with band energies (56 atoms, 12 k-points, bands at 9 k-points, spin-polarised): 5.1 min on 32 vCPUs (Intel Xeon)."]}}